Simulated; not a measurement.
{"property": "adsorption energy", "adsorbate": "Mo(CO)6", "adsorbate_name": "hexacarbonylmolybdenum", "adsorbate_formula": "C6MoO6", "surface": "bare cubic TaN(100), distorted", "series": ["Adsorption of the metal carbonyls on bare cubic TaN(100), distorted, changing the metal", "Adsorption of compounds of Mo on bare cubic TaN(100), distorted, changing the ligands", "Adsorption of Mo(CO)6 on the bare (100) faces of cubic nitrides and carbides, changing the compound"], "definition": "The energy of the slab with one adsorbate, less those of the relaxed clean slab and the free adsorbate, so that a negative one means binding. It has no zero-point, thermal or spin–orbit term.", "method": "Plane-wave PAW DFT, with a dipole correction and Gaussian smearing of 0.2 eV, extrapolated to none. r²SCAN+rVV10 relaxed the slabs at a cutoff of 570 eV with a Γ-centred 3×3 mesh. rev-vdW-DF2 and vdW-DF2 each relaxed the lowest structure and its references again, with no search of its own (so a looser form may be lower in it) and with the slab scaled to its own lattice, at 510 eV (570 for vdW-DF2). The free adsorbate is in a box, at Γ with 0.01 eV of smearing, relaxed from a conformer that the learned potential OrbMol chose. The DFT code's cutoffs are the middle of a smooth edge, and its single points have its search for lower electronic states. The slab's runs have no spin, and that with the adsorbate was tested for a magnetic state.", "slab": "The slab was cut from the bulk crystal, with 3 atomic layers. The lowest is held at the bulk's places. The best arrangements from annealing with the learned potential PET-MAD-S were at most 0.01 eV lower in DFT. Its cell has 48 Ta and 48 N, and one adsorbate on one side, which is 0.65 per nm².", "search": "The learned potential PET-MAD with D3 and another learned potential proposed poses from 240 starts and 64 further moves. DFT took a few steps in 10 trials, and went on to relax 2. The search was for the whole molecule, and didn't look for its reactions, whose products may lie much lower. Starts were put in contact, so a barrier may lie between the gas and a structure here.", "known_errors": "Against 5 measured energies of small molecules on RuO₂, IrO₂ and TiN, r²SCAN+rVV10 failed our check. It missed them by 0.47 eV on average (41% of their mean), mostly binding too strongly. The other methods' errors in the energies were 31% in rev-vdW-DF2, 17% in vdW-DF2 and 36% in RPBE. None of those adsorbates had Mo. Against the RPA on its own structures, on Cu, Ru, Mo and TiN, r²SCAN+rVV10 bound molecules more strongly by 0.42 eV on average (44%, in 38 cases), and atoms and radicals by 0.45 eV (12%, in 17). rev-vdW-DF2 did so by 21% and 13%. In 70 random cases, two searches that were at least as thorough as this one differed by over 0.05 eV in five (by up to 1.2 eV, or about 50%), and in a sixth only one of them found a minimum with the molecule whole. So a lower structure is missed in a few per cent or more. In 25 cases, 1.3 to 2 times the area moved the energy by 0.02 eV on average (1%), and 0.19 at most. On ten metallic faces two more held layers moved CO's and O's energies by 0.06 eV on average (2%), and by 0.13 at most. ", "notes": ["Real cubic TaN has vacancies. This perfect, thin slab distorts, which lifts one top N in four and lowers the energy by about 0.17 eV for each top Ta. That pattern is this cell's, not a measured one, and an adsorbate can change it.", "The energies here count from a higher, metastable form."], "doubts": ["Some of these results are doubtful; see the notes after them."], "adsorption_energy_eV": {"r²SCAN+rVV10": -3.48, "rev-vdW-DF2": -2.85, "vdW-DF2": -1.43}, "agreement": "The 3 functionals agree on the sign. They span 2.05 eV, or 59% of r²SCAN+rVV10's value.", "log10_of_the_desorption_rate_per_s": {"about": "Only an estimate, which takes the binding energy for the barrier. Its prefactor of 1e16 per second is assumed, and could be off by two or three powers of ten. Each 0.1 eV of error in the energy is about another, and r²SCAN+rVV10 mostly binds too strongly, so the true rate is probably higher, and may lie outside the range. A reaction may come first.", "150 °C": {"r²SCAN+rVV10": -25, "range_over_the_functionals": [-25, -1]}, "300 °C": {"r²SCAN+rVV10": -15, "range_over_the_functionals": [-15, 3]}}, "in_r²SCAN+rVV10": {"geometry": {"about": "A bond here is a distance within 0.4 Å of the sum of two covalent radii, or 0.3 Å with H.", "binding": "2 of its C are each bonded to 2 Ta of the surface; 4 of its O are each bonded to 1 Ta of the surface.", "bonds_to_the_surface": {"adsorbate C (which had bonds to 1 Mo and 1 O) to surface Ta (which had 5 N among its neighbours)": {"ang": [2.03, 2.03, 2.47, 2.47], "bond_index_ICOBI": [1.05, 1.05, 0.18, 0.18]}, "adsorbate O (which had bonds to 1 C) to surface Ta (which had 5 N among its neighbours)": {"ang": [2.1, 2.1, 2.27, 2.27], "bond_index_ICOBI": [0.52, 0.52, 0.3, 0.3]}}, "height_of_its_lowest_C_over_the_outermost_N_ang": 1.87, "its_most_changed_bonds_free_and_adsorbed_ang": {"Mo–C": [[2.054, 2.295], [2.054, 2.294], [2.054, 1.998], [2.054, 1.998]], "C–O": [[1.141, 1.28], [1.141, 1.28], [1.141, 1.195], [1.141, 1.195]]}, "largest_move_in_the_slab_but_for_H_ang": {"N": 0.67}, "shortest_distance_to_its_periodic_images_ang": 7.04}, "parts_of_the_energy_eV": {"straining_the_slab": 3.16, "straining_the_adsorbate": 4.03, "joining_the_two_in_those_shapes": -10.67}, "rVV10's_term_within_the_whole_eV": -0.95, "bader_charges_e": {"net_on_the_adsorbate's_atoms": -2.55, "at_its_closest_bonds_before_and_after": {"adsorbate O (which had bonds to 1 C)": [-1.18, -1.21], "adsorbate C (which had bonds to 1 Mo and 1 O)": [0.93, 0.14], "surface Ta (which had 5 N among its neighbours)": [1.82, 1.97]}}, "dipole_of_the_free_adsorbate_debye": 0.0, "work_function_clean_and_covered_eV": [3.35, 4.29], "d_band_centre_of_the_clean_site_from_the_fermi_level_eV": {"Ta": 0.56}, "other_relaxed_structures": [{"binding": "3 of its O are each bonded to 1 Ta of the surface; 1 of its C is bonded to 1 N and 1 Ta of the surface. Within the slab 3 Ta–N bonds opened.", "closest_bonds": ["adsorbate O (which had bonds to 1 C) to surface Ta (which had 5 N among its neighbours), 1.93 Å", "adsorbate C (which had bonds to 1 Mo and 1 O) to surface Ta (which had 5 N among its neighbours), 2.22 Å"], "energy_from_the_same_zero_eV": -3.12}], "structure": {"about": "In Å, from the slab's nearest atom, with z along the outward normal.", "cell_ang": [[12.409, 0.0, 0.0], [0.0, 12.409, 0.0], [0.0, 0.0, 26.0]], "adsorbate": ["Mo -1.55 -0.19 2.68", "C -0.08 1.22 1.62", "O 0.13 2.47 1.83", "C -0.38 0.58 4.15", "O 0.29 1.00 4.97", "C -0.52 -1.85 2.27", "O -0.12 -2.91 1.90", "C -2.59 1.47 2.27", "O -2.99 2.54 1.90", "C -3.02 -1.60 1.62", "O -3.24 -2.84 1.83", "C -2.73 -0.96 4.15", "O -3.40 -1.38 4.97"], "nearest_atoms_of_the_slab": ["Ta 0.00 0.00 0.00", "Ta -3.11 -0.38 0.00", "Ta -0.02 2.84 -0.24", "Ta -3.08 -3.22 -0.24", "Ta -0.05 -3.34 -0.33", "Ta -3.06 2.96 -0.33", "N -1.38 -1.72 -0.35", "N -1.73 1.34 -0.35", "N 1.68 1.39 -0.33", "N -4.79 -1.77 -0.33", "N 1.59 -1.71 -0.21", "N -4.70 1.34 -0.21", "N -1.62 -4.86 0.01", "N -1.49 4.48 0.01", "N 1.58 4.47 -0.20", "N -4.68 -4.84 -0.20", "N -4.68 4.49 -0.15", "N 1.57 -4.87 -0.16", "Ta 3.22 3.00 -0.38", "Ta -6.32 -3.37 -0.38"]}}, "as_the_other_functionals_relaxed_it": {"rev-vdW-DF2": {"lattice_longer_by_percent": 0.4, "binding": "2 of its C are each bonded to 1 Ta of the surface; 4 of its O are each bonded to 1 Ta of the surface.", "bond_from_its_C_to_Ta_ang": 2.06}, "vdW-DF2": {"lattice_longer_by_percent": 2.9, "binding": "1 of its C is bonded to 1 Ta of the surface; 1 of its C is bonded to 2 Ta of the surface; 4 of its O are each bonded to 1 Ta of the surface. Within the slab 1 Ta–N bond formed.", "bond_from_its_C_to_Ta_ang": 2.06, "clean_slab's_largest_move_from_r²SCAN+rVV10's_scaled_one_ang": 0.7, "note": "Relaxed again without the adsorbate, its slab ended 0.05 eV below its first form in this functional, and its energies count from that lower one."}}, "orbital_levels_from_the_vacuum_eV": {"about": "An empty level within 1.2 eV of the vacuum is left out.", "r²SCAN+rVV10": {"free_adsorbate": {"highest_filled": -6.56, "lowest_empty": -2.65}}}, "notes_on_the_results": {"doubts": ["With the adsorbate, r²SCAN+rVV10 has a magnetic state about 0.04 eV lower, which wasn't taken."]}, "runs_below": "They are those on the slab with its adsorbate, and any that ran out of memory. The references' had like inputs, and are left out with their warnings. The first steps were stopped after six on purpose, which the DFT code can call a failure.", "run_times": ["run in the DFT code that needed more memory, 12 runs: 126 to 376 s each on 8 vCPUs (AMD EPYC).", "relaxations with a learned potential, and not DFT (109 atoms): 75 s on one shared H100.", "search for poses with the learned potential PET-MAD-S 1.6.0 and D3 (109 atoms): 1,441 s on 16 vCPUs (AMD EPYC).", "r²SCAN+rVV10 first steps from several poses in the DFT code, 3 runs (109 atoms): 1,022 to 2,099 s each on 16 vCPUs (AMD EPYC).", "r²SCAN+rVV10 relaxation, 2 runs (109 atoms): 1,089 to 1,407 s each on 16 vCPUs (AMD EPYC).", "r²SCAN+rVV10 single point (109 atoms): 4,222 s on 32 vCPUs (Intel Xeon).", "r²SCAN+rVV10 single point (109 atoms): 571 s on 16 vCPUs (AMD EPYC).", "rev-vdW-DF2 relaxation (109 atoms): 1,089 s on 16 vCPUs (AMD EPYC).", "rev-vdW-DF2 single point (109 atoms): 173 s on 16 vCPUs (AMD EPYC).", "vdW-DF2 relaxation (109 atoms): 1,776 s on 16 vCPUs (AMD EPYC).", "vdW-DF2 single point (109 atoms): 234 s on 16 vCPUs (AMD EPYC)."]}